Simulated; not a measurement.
{"property": "binding energies and charge levels of a defect pair", "host": "SiGe, ordered as zinc blende (the real alloy is random)", "formula": "SiGe", "space_group": "F-43m", "defect": "B on a site of Si next to Ga on a site of Si", "symbol": "B_Si–Ga_Si", "method": "The defects' values and the gaps are calculated by DFT, and not measured. The main ones are the hybrid HSE06's, with r²SCAN's beside them where those were obtained. The program is the DFT code, a plane-wave PAW code, at 420 eV, with one mean-value k-point in each supercell. In every functional the cell is held at r²SCAN's lattice, and the host's sites and the distances between them are r²SCAN's. At each charge r²SCAN relaxed many starts in the small cell (sites, bonds made or broken, spins and random moves), and the best of those in the main cell. HSE06 then relaxed the best few at the charges that might be stable, with further starts where a carrier might settle on one atom. In the main cell the lowest states' energies add r²SCAN's change from that k-point to a 2×2×2 mesh. Charged cells have Kumagai and Oba's correction (Phys. Rev. B 89, 195205), by our own code, with the static permittivity. Band edges are the perfect crystal's in the same functional, a hybrid's from a coarse mesh plus r²SCAN's change to a fine one, and they aren't shifted to the measured gap. As a check of the size, r²SCAN's lowest structures were relaxed again in the large cell. There is no spin–orbit coupling, dispersion term or vibrational energy. Each run's spin is collinear and fixed. Open shells with no net spin were tried only on dangling bonds in a covalent crystal, or where some moments had turned over by themselves. Holes on separate anions were mostly tried only with parallel spins, so their net spin is undecided.", "known_error": "Against 60 measured levels of pairs, most of them in Si and none a deep one in an oxide, this method's HSE06 missed by 0.09 eV on average and by at most 0.42, so close levels or spins may be in the wrong order, and 14 of the 60 came out metastable or at or beyond a band's edge. Against 18 measured binding energies HSE06 missed by 0.21 eV on average and by at most 0.74, nearly always binding too strongly. Other functionals' values weren't checked against measurements. Levels in wide-gap oxides and nitrides are probably less sure, since they move with the share of exact exchange. The large cell moved about 95% of r²SCAN's levels and bindings by 0.09 eV or less, though it tends to move a layered host's further. Searching 61 defects again, with three times the random moves, found a lower state in HSE06 for 5 of them, by 0.2 to 0.5 eV, and at 7 of 183 stable charges.", "definitions": "The two parts are nearest neighbours of their kinds of site, and an interstitial lies beside its partner or on an atom beside it. A binding energy is the separate parts' energy less the pair's, so it's positive where they attract. At a fixed charge the parts share it in the cheapest way that their counted states allow, which may leave a hole (h⁺) or an electron (e⁻) to the crystal. At a given Fermi level each has its own stable charge, and electrons come and go at that level. A neutral defect is the lowest of its neutral state and its charged ones with their carriers given to the crystal, at the band's edge or self-trapped. Each charge has the lowest sites, shape and spin that were found for it, so a level may join states on unlike sites. Levels are thermodynamic. Stable charges, structures and unlabelled values are HSE06's. A level at or just beyond an edge is of a localised state, and may lie inside the real gap, above all where HSE06's is too narrow. Another functional's values are for the same charges, from its own valence band, and may lie outside its own gap. They're left out where no such state was obtained in it, or its lowest isn't counted. A state isn't counted if a carrier has over 30% of its weight spread on the far half of the atoms, so shallow, hydrogen-like levels are missing, and such a donor or acceptor shows as charged across the gap. Nor is one in which the host breaks down at an extreme charge, by joining its anions with more holes than the parts bring or by further atoms leaving their sites, though most that have a milder charge's shape do count, as do most pairs with v_O at +2. Such states weren't searched in full. A state's energy is its cell's less the perfect cell's, with its electrons exchanged at the valence band's top and no reservoir for its atoms. Its nearest atoms are in Å from its middle. An atom's moment is the spin in its share of the cell, which can be a neighbour's dangling bond's. A small v is a vacancy.", "notes_with_values_in_HSE06_unless_they_name_another_method": ["Some of these results are doubtful; see the notes after them."], "band_gap_eV": {"HSE06": 1.1, "r2SCAN": 0.77}, "binding_energies": {"at_fixed_charge": [{"reaction": "B_Si(-1) + Ga_Si(-1) → B_Si–Ga_Si(-2)", "binding_eV": {"HSE06": -0.27, "r2SCAN": -0.27, "r2SCAN_in_the_large_cell": -0.27}}], "by_fermi_level_in_HSE06": [{"fermi_level": "the valence band's top", "reaction": "B_Si(-1) + Ga_Si(-1) → B_Si–Ga_Si(-2)", "binding_eV": {"HSE06": -0.27}}, {"fermi_level": "mid-gap", "reaction": "B_Si(-1) + Ga_Si(-1) → B_Si–Ga_Si(-2)", "binding_eV": {"HSE06": -0.27}}, {"fermi_level": "the conduction band's bottom", "reaction": "B_Si(-1) + Ga_Si(-1) → B_Si–Ga_Si(-2)", "binding_eV": {"HSE06": -0.27}}], "between_neutral_defects_in_HSE06": {"binding_eV": {"HSE06": -0.27}, "with_their_carriers_in_the_crystal": ["B_Si–Ga_Si(-2)", "B_Si(-1)", "Ga_Si(-1)"]}, "further_apart_in_r2SCAN": {"charge": -2, "about": "Some pairings beyond nearest neighbours, on the nearest pair's kinds of site, each relaxed once at its spin, with no search. A negative energy means that it's bound more strongly.", "pairings": [{"sites_apart_Å": 5.55, "energy_above_the_nearest_pair_eV": {"r2SCAN": -0.07}}]}}, "stable_charges_in_HSE06": [-2], "charge_transition_levels": [], "parts_alone": {"B_Si": {"stable_charges_in_HSE06": [-1], "charge_transition_levels": []}, "Ga_Si": {"stable_charges_in_HSE06": [-1], "charge_transition_levels": []}}, "states": [{"method": "HSE06, with r²SCAN's change to the finer mesh in its energy", "charge": -2, "stable_for_fermi_levels_eV": [0.0, 1.1], "net_spin_μB": 0, "structure": "One B lies on a 4-fold site of Si, with 4 Ge at 2.13 to 2.14 Å. One Ga lies on a 4-fold site of Si, with 4 Ge at 2.43 to 2.44 Å. Those two atoms are 3.86 Å apart.", "energy_eV": {"HSE06": -2664.723}, "of_which_Kumagai_Oba_correction_eV": 0.392, "nearest_atoms": ["B 1.36 -1.36 -0.01", "Ga -1.36 1.36 0.01", "Ge 2.59 -2.60 1.21", "Ge 0.14 -0.14 1.22", "Ge 2.58 -0.11 -1.26", "Ge 0.11 -2.58 -1.26", "Ge -0.02 2.80 -1.41", "Ge -2.80 0.02 -1.41", "Ge -2.79 2.79 1.37"]}], "search": {"charges_tried": [-4, -3, -2, -1, 0], "r2SCAN_relaxations_in_the_small_cell": 181, "r2SCAN_relaxations_in_the_main_cell": 7, "HSE06_relaxations": 1}, "host_crystal": {"lattice": "relaxed in r²SCAN", "primitive_cell_Å": ["2.7725 -2.7725 0.0000", "-2.7725 0.0000 -2.7724", "2.7725 2.7725 0.0000"], "atoms_Å": ["Ge 2.7725 2.7725 0.0000", "Si 1.3863 -1.3863 -1.3862"], "static_permittivity_in_r2SCAN_xx_yy_zz": [13.0, 13.0, 13.0], "supercells": {"small": {"atoms": 64, "nearest_image_Å": 11.1}, "main": {"atoms": 216, "nearest_image_Å": 16.6, "matrix": [[3, 6, 3], [3, 0, 3], [3, 0, -3]], "k_point": [0.23, -0.23, -0.25]}, "large": {"atoms": 512, "nearest_image_Å": 22.2}}}, "notes_on_the_results": {"notes_with_values_in_HSE06_unless_they_name_another_method": ["B_Si–Ga_Si(-2) is metastable: in r²SCAN the same atoms are 0.30 eV lower as another defect, which isn't counted and wasn't itself searched. There: One Ge lies 0.31 Å from a 4-fold site of Si, with 1 B at 2.16 Å and 3 Ge at 2.48 Å. One Ga lies on a 4-fold site of Si, with 4 Ge at 2.42 to 2.43 Å. One B lies on a 4-fold site of Ge, with 3 Si at 2.08 to 2.09 Å and 1 Ge at 2.16 Å.", "B_Si(-1) is metastable: in r²SCAN the same atoms are 0.30 eV lower as another defect, which isn't counted and wasn't itself searched. There: One Ge lies 0.31 Å from a 4-fold site of Si, with 1 B at 2.16 Å and 3 Ge at 2.48 Å. One B lies on a 4-fold site of Ge, with 3 Si at 2.08 Å and 1 Ge at 2.16 Å. Those two atoms are 2.16 Å apart."]}, "run_times": ["search of many r²SCAN relaxations, four at a time, in the small cell, 9 runs (64 atoms): 430 to 1,197 s each on 16 vCPUs (AMD EPYC).", "r²SCAN relaxation, in the main cell, 9 runs: 5 to 8 s each on one H100.", "HSE06 band edges, in the primitive cell (2 atoms): 12 s on 32 vCPUs (AMD EPYC).", "r²SCAN band edges, in the primitive cell, 2 runs (2 atoms): 7 to 19 s each on 32 vCPUs (AMD EPYC).", "HSE06 relaxation, in the main cell, 2 runs: 10 to 12 s each on one H100.", "r²SCAN single point, in the main cell on 2×2×2 k-points, 4 runs: 7 s each on one H100.", "r²SCAN single point, in the main cell: 5 s on one H100.", "r²SCAN relaxation, in the large cell, 2 runs: 13 to 14 s each on one H100."]}